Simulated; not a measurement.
{"title": "The residual resistivity of amorphous Ti48Si12N40", "composition, at.%": {"Ti": 47.9, "Si": 12.1, "N": 40.0}, "series": ["The residual resistivity of amorphous Ti–Si–N with Ti:Si about 4:1", "The residual resistivity of amorphous Ti–Si–N with about 40 at.% N"], "method": "The Kubo–Greenwood formula, summed by our own script on the levels and velocities of plane-wave PAW DFT in VASP 6.6.1, in r²SCAN, PBEsol and LDA, all on structures that PBEsol relaxed at 520 eV on 2×2×2 k-points. Each method has one self-consistent run on each cell, on 8 other inequivalent k-points, at 400 eV, with a Gaussian smearing of 0.1 eV and the PBE PAW datasets N, Si and Ti_pv. The runs have no spin, and no moments were tried. A periodic cell conducts perfectly by itself, so each one's conductivity, as a mean over directions, was summed with an added scattering rate η of 0.1 to 0.5 eV (a Lorentzian's half width), and fitted to 1/(ρ + aη) + cη. The result is the cells' mean ρ, and the extrapolation is our own. The atoms are at rest, so it leaves out phonons, as well as grain boundaries, surfaces, spin–orbit coupling and localisation beyond the cell.", "structures found by": "Three glasses of 140 atoms in a cube were quenched on the learned potential PET-MAD-XS, which has no spin, with every mass set to 40 u. Each random packing was held at 4200 K for 4 ps, cooled to 1260 K at a fixed volume, in 20 ps, and then further at zero pressure. The learned potential PET-MAD relaxed its atoms, and PBEsol then relaxed those and its volume. That is a far faster quench than any real one, and a deposited film may be less dense, differently ordered, partly crystalline or of several phases.", "our tests": "We haven't tested the size of the glass's cell, or the speed of its quench.", "lab check": "This method missed its lab check on glasses. r²SCAN (or PBEsol, for one with moments) was off by a factor of 1.5 on average, where our limit for passing is 1.35, against the measured resistivities of 14 amorphous alloys of transition metals with Si, Al or N. It was too low for 12 of them, and sevenfold too low for the richest in Si. It also put two of Ti with Si in the wrong order, among three pairs that differ only in composition. All were of two elements, only one had N, and none had Cu, Ru, Rh, Ir, B, C, O or two transition metals.", "doubts": ["Some of these results are doubtful; see the notes after them."], "results": {"r²SCAN": {"the residual resistivity, in µΩ·cm": 259, "the same from each cell alone, µΩ·cm": [284, 230, 262], "the same from η of 0.2 to 0.6 eV, µΩ·cm": 256, "states at the Fermi level, per eV and atom": 0.42}, "PBEsol": {"the residual resistivity, in µΩ·cm": 244, "the same from each cell alone, µΩ·cm": [269, 214, 249], "the same from η of 0.2 to 0.6 eV, µΩ·cm": 242, "states at the Fermi level, per eV and atom": 0.45}, "LDA": {"the residual resistivity, in µΩ·cm": 242, "the same from each cell alone, µΩ·cm": [267, 212, 248], "the same from η of 0.2 to 0.6 eV, µΩ·cm": 241, "states at the Fermi level, per eV and atom": 0.46}}, "the methods' range, as % of their mean": 7, "each element's rough share of the states at the Fermi level within the atoms' spheres, in r²SCAN, %": {"Ti": 90, "Si": 3, "N": 7}, "the relaxed cells, in PBEsol": {"density, g/cm³": 4.51, "shortest and typical distance from an atom of the first element to the nearest of the second, Å": {"Si–Si": [2.3, 2.39], "Si–N": [1.72, 2.83], "Si–Ti": [2.42, 2.55], "N–N": [2.43, 2.67], "N–Ti": [1.87, 1.97], "Ti–Ti": [2.52, 2.76]}}, "the first cell": {"vectors, Å": [[11.851, 0.0, 0.0], [0.0, 11.851, 0.0], [0.0, 0.0, 11.851]], "atoms, Å": [["N", 3.46, 2.47, 7.07], ["N", 5.05, 11.35, 1.37], ["N", 11.35, 8.0, 3.51], ["N", 8.7, 3.73, 5.1], ["N", 0.78, 5.65, 2.57], ["N", 9.84, 2.62, 7.63], ["N", 3.73, 1.29, 4.13], ["N", 5.94, 0.83, 8.11], ["N", 6.17, 1.89, 2.36], ["N", 4.22, 11.33, 6.35], ["N", 7.41, 9.76, 4.27], ["N", 11.16, 7.17, 0.56], ["N", 3.94, 4.29, 1.71], ["N", 2.97, 3.8, 4.71], ["N", 7.99, 11.57, 1.92], ["N", 0.21, 11.24, 1.98], ["N", 3.43, 9.94, 0.08], ["N", 4.52, 6.29, 7.37], ["N", 7.92, 6.61, 0.15], ["N", 8.98, 11.7, 6.16], ["N", 1.61, 11.65, 11.3], ["N", 5.84, 3.72, 4.79], ["N", 7.84, 7.65, 2.86], ["N", 6.65, 3.82, 8.05], ["N", 9.79, 8.86, 5.8], ["N", 2.09, 9.03, 2.47], ["N", 2.75, 1.38, 1.77], ["N", 8.48, 11.82, 8.86], ["N", 5.57, 5.93, 10.23], ["N", 7.73, 3.8, 2.64], ["N", 10.42, 6.16, 5.42], ["N", 10.24, 10.76, 3.73], ["N", 1.72, 5.7, 6.3], ["N", 8.44, 5.77, 9.62], ["N", 9.11, 1.57, 3.67], ["N", 6.42, 0.51, 4.78], ["N", 6.79, 11.55, 10.99], ["N", 9.8, 10.8, 11.15], ["N", 7.94, 8.08, 7.6], ["N", 10.0, 8.19, 9.92], ["N", 2.64, 11.4, 8.62], ["N", 11.03, 10.55, 8.36], ["N", 2.19, 7.99, 8.34], ["N", 8.84, 5.36, 7.23], ["N", 0.08, 1.04, 8.98], ["N", 3.31, 6.68, 4.36], ["N", 4.11, 10.5, 3.78], ["N", 0.19, 4.14, 7.48], ["N", 9.6, 5.42, 2.39], ["N", 5.8, 6.03, 3.18], ["N", 11.41, 7.26, 7.66], ["N", 0.65, 9.31, 10.72], ["N", 4.59, 8.6, 5.78], ["N", 9.4, 9.22, 1.5], ["N", 6.01, 8.92, 1.02], ["N", 6.84, 6.31, 5.5], ["Si", 1.29, 9.74, 5.77], ["Si", 2.59, 5.19, 10.35], ["Si", 3.35, 3.08, 8.8], ["Si", 7.14, 6.62, 10.4], ["Si", 9.83, 3.6, 11.07], ["Si", 3.25, 7.05, 0.16], ["Si", 10.5, 1.8, 0.62], ["Si", 0.17, 3.08, 2.22], ["Si", 11.82, 3.16, 4.62], ["Si", 3.25, 2.82, 0.88], ["Si", 7.43, 2.95, 11.26], ["Si", 5.0, 9.31, 9.1], ["Si", 0.96, 3.08, 11.47], ["Si", 0.55, 0.98, 5.46], ["Si", 4.23, 2.01, 10.81], ["Si", 0.09, 4.99, 10.39], ["Si", 7.24, 8.61, 9.17], ["Ti", 3.14, 8.76, 4.24], ["Ti", 2.17, 2.28, 3.53], ["Ti", 5.88, 7.74, 6.98], ["Ti", 10.11, 0.6, 8.06], ["Ti", 8.07, 9.73, 6.25], ["Ti", 9.43, 10.03, 9.37], ["Ti", 11.41, 2.98, 8.84], ["Ti", 1.45, 9.98, 0.77], ["Ti", 1.88, 5.34, 4.35], ["Ti", 0.85, 7.5, 1.94], ["Ti", 5.43, 10.15, 11.54], ["Ti", 8.59, 0.51, 10.8], ["Ti", 3.42, 0.16, 0.39], ["Ti", 5.09, 4.9, 8.61], ["Ti", 10.64, 8.97, 11.64], ["Ti", 5.5, 10.33, 5.24], ["Ti", 6.4, 7.07, 1.49], ["Ti", 10.97, 6.08, 3.64], ["Ti", 5.01, 5.54, 5.01], ["Ti", 6.69, 11.16, 9.12], ["Ti", 6.08, 0.95, 0.52], ["Ti", 0.33, 9.84, 3.37], ["Ti", 7.8, 5.7, 3.61], ["Ti", 8.2, 4.72, 0.97], ["Ti", 0.92, 5.98, 8.09], ["Ti", 7.49, 9.68, 2.09], ["Ti", 11.64, 11.31, 10.38], ["Ti", 7.18, 0.59, 6.6], ["Ti", 9.97, 11.11, 1.34], ["Ti", 6.42, 7.91, 4.25], ["Ti", 11.03, 0.83, 3.27], ["Ti", 5.16, 0.38, 3.18], ["Ti", 4.31, 2.61, 5.34], ["Ti", 6.09, 2.38, 9.23], ["Ti", 2.92, 11.58, 4.96], ["Ti", 9.6, 6.92, 8.38], ["Ti", 1.81, 3.64, 6.5], ["Ti", 9.4, 8.9, 3.76], ["Ti", 0.94, 7.31, 11.09], ["Ti", 4.88, 4.62, 11.59], ["Ti", 3.01, 7.16, 6.43], ["Ti", 11.15, 5.14, 1.06], ["Ti", 8.23, 1.7, 1.85], ["Ti", 4.2, 9.56, 1.93], ["Ti", 10.32, 4.41, 6.36], ["Ti", 9.58, 1.87, 5.68], ["Ti", 8.39, 11.57, 4.01], ["Ti", 3.28, 9.83, 7.34], ["Ti", 7.31, 4.45, 6.28], ["Ti", 10.65, 10.74, 5.72], ["Ti", 0.92, 0.87, 1.03], ["Ti", 3.97, 6.25, 2.5], ["Ti", 9.86, 6.42, 10.91], ["Ti", 2.0, 4.88, 1.12], ["Ti", 5.75, 3.97, 2.57], ["Ti", 9.64, 3.55, 3.3], ["Ti", 11.4, 7.83, 5.72], ["Ti", 0.87, 11.48, 7.67], ["Ti", 2.5, 10.06, 10.13], ["Ti", 8.67, 6.99, 6.04], ["Ti", 4.01, 0.7, 7.81], ["Ti", 8.54, 4.03, 8.76], ["Ti", 0.2, 8.8, 8.73], ["Ti", 3.74, 7.2, 9.21], ["Ti", 9.28, 7.27, 1.51], ["Ti", 1.9, 1.08, 9.83], ["Ti", 7.21, 2.34, 4.22]]}, "notes_on_the_results": {"doubts": ["Its Si atoms have on average 0.4 N within 2.2 Å. So fast a quench keeps much of the melt's chemical order, and a real film may have more such bonds, and another resistivity."]}, "run_times": ["melting and quenching, on the learned potential PET-MAD-XS, 3 runs (140 atoms): 1,365 to 1,492 s each on 4 vCPUs (AMD EPYC).", "relaxations with the learned potential PET-MAD, and not DFT, 3 runs (140 atoms): 30 to 88 s each on 4 vCPUs (AMD EPYC).", "PBEsol relaxation, in VASP, 5 runs (140 atoms): 791 to 4,987 s each on 32 vCPUs (AMD EPYC).", "r²SCAN single point with optical matrix elements, in VASP, 3 runs (140 atoms): 972 to 1,544 s each on 32 vCPUs (AMD EPYC, Intel Xeon).", "PBEsol single point with optical matrix elements, in VASP, 3 runs (140 atoms): 797 to 1,023 s each on 32 vCPUs (AMD EPYC, Intel Xeon).", "LDA single point with optical matrix elements, in VASP, 3 runs (140 atoms): 1,151 to 1,482 s each on 32 vCPUs (AMD EPYC, Intel Xeon)."]}